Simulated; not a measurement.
{"material": "amorphous Hf₅₁Al₄₉ oxynitride with 36% N", "nominal_atomic_percent": {"Al": 19.7, "Hf": 20.5, "N": 21.53, "O": 38.27}, "how_its_cells_were_made": "The learned potential PET-MAD-S 1.6 cooled 6 melts of about 102 atoms (starting temperature 4200 to 4400 K) at 93 to 98 K/ps, with its pressure corrected to DFT's, to 45% of their starting temperature, and then to 300 K in a few ps. VASP, in r²SCAN+rVV10 without spin, then relaxed each glass's atoms and volume at 0 K. Springs kept the hot anions from pairing. So fast a quench leaves more disorder than a real glass has, and the composition may really crystallise or unmix.", "cells": 6, "density": {"method": "The volume that VASP's r²SCAN+rVV10 gave after the learned potential's quench.", "known_error": "It was 4% from the measured density (root mean square) in 45 oxide glasses and dense films.", "g_per_cm3": 7.26}, "thermal_conductivity": {"method": "Calculated by the harmonic theory of Allen and Feldman, in r²SCAN+rVV10 without spin, by our plane-wave PAW DFT code. That relaxed each cell's atoms again at its volume, to 0.003 eV/Å, and found its force constants by perturbation theory, at 500 eV and Γ. They were interpolated to 4×4×4 wavevectors, with the long-ranged forces of the Born charges. A mode's diffusivity sums its couplings to the others by the heat flux, and we gave that sum's delta function a Gaussian's standard deviation of 1.3 meV, which is four spacings of the lower half of the modes. The modes have Bose–Einstein statistics, and the structure is frozen at every temperature. Anharmonicity, the long free paths of sound waves, any electrons' heat and a film's interfaces are left out.", "known_error": "It usually reads low, and it failed its check on films. For about 55 bulk oxide glasses at room temperature, it gave a median 0.8 of the measured value, and 0.65 to 1.1 for eight in ten. About a quarter of those were measured as diffusivities, which we multiplied by our own heat capacities. For 19 oxide and nitride films the median was 0.8 too, but that range was 0.5 to 1.6, and it predicted the changes between one laboratory's films no better than assuming none. In–Zn and In–Ga–Zn oxides read 0.45 to 0.75, and no oxide of Hf or Zr could be checked. Other temperatures are nearly unchecked, and the cold values can be much lower still, as Si₃N₄'s was at 100 K.", "numerical_tests": "In tests on three to fourteen oxide cells each, other k-points, a higher cutoff or HSE06 moved the value at 300 K by under 2%. Twice the atoms moved Al₂O₃'s by 2%, and SiO₂'s by −1 ± 8%. VASP's force constants, with our own sum, agreed within 3% in two cells.", "cautions": ["Some of these results are doubtful; see the notes after them."], "at_300_k_w_per_m_k": 0.838, "its_standard_error_over_the_cells": 0.02, "by_cell_at_300_k_w_per_m_k": {"1": 0.773, "2": 0.814, "3": 0.839, "4": 0.883, "5": 0.87, "6": 0.85}, "thermal_diffusivity_at_300_k_mm2_per_s": 0.337, "by_temperature_w_per_m_k": {"100 K": 0.357, "150 K": 0.521, "200 K": 0.656, "250 K": 0.76, "300 K": 0.838, "400 K": 0.939, "500 K": 0.998, "600 K": 1.03}, "notes_on_the_results": {"cautions": ["In cell 2, some interpolated modes away from Γ are imaginary, and are left out.", "In cell 2, halving or doubling the Gaussian changes the value at 100 K by 10%."]}}, "minimum_thermal_conductivity": {"method": "Cahill and Pohl's formula, for comparison, with the speeds of sound from Voigt's averages of VASP's r²SCAN+rVV10 elastic constants. For those a learned potential proposed how the ions follow a strain.", "known_error": "For about 75 oxides and nitrides, the value at 300 K was a median 1.0 times the measured one, and 0.7 to 1.6 for eight in ten. Such cells' Young's moduli average about a fifth under the measured ones, so the speeds are probably a tenth low.", "longitudinal_and_transverse_speeds_km_per_s": [5.68, 3.03], "at_300_k_w_per_m_k": 1.1, "at_high_temperature_w_per_m_k": 1.3}, "thermodynamics": {"method": "Our harmonic sums over the same r²SCAN+rVV10 modes of our DFT code, at constant volume.", "known_error": "They weren't checked against measurements. They leave out anharmonicity, expansion, the glass transition and the configurational entropy.", "heat_capacity_j_per_g_k": {"100 K": 0.126, "150 K": 0.197, "200 K": 0.257, "250 K": 0.306, "300 K": 0.343, "400 K": 0.392, "500 K": 0.421, "600 K": 0.439}, "vibrational_entropy_at_300_k_j_per_k_and_mole_of_atoms": 17.1, "zero_point_energy_mev_per_atom": 78.4}, "vibrations": {"method": "Our sums over the same harmonic r²SCAN+rVV10 modes and Allen–Feldman diffusivities of our DFT code, with the cells pooled. A participation ratio is 1 where all atoms share a mode's energy equally.", "known_error": "They weren't checked against measurements. In four cells of various glasses, VASP's wavenumbers agreed within about 5 cm⁻¹ (root mean square). So small a cell describes the lowest band poorly, and overstates a localised mode's participation ratio.", "columns": ["per cent of the modes", "their mean diffusivity in mm²/s", "per cent of the conductivity at 300 K", "their mean participation ratio at Γ", "per cent of the infrared intensity at Γ, by the Born charges of every cell"], "by_wavenumber_per_cm": {"0 to 50": [1.0, 1.119, 4.9, 0.13, 0.1], "50 to 100": [6.1, 0.486, 12.4, 0.17, 0.6], "100 to 150": [8.3, 0.346, 11.8, 0.19, 1.2], "150 to 200": [7.0, 0.317, 8.9, 0.29, 2.6], "200 to 250": [6.5, 0.302, 7.6, 0.38, 3.8], "250 to 300": [6.6, 0.301, 7.3, 0.37, 5.3], "300 to 350": [6.7, 0.325, 7.5, 0.39, 7.1], "350 to 400": [6.9, 0.34, 7.6, 0.38, 9.6], "400 to 450": [6.7, 0.341, 6.9, 0.37, 8.5], "450 to 500": [6.5, 0.328, 6.0, 0.35, 9.7], "500 to 550": [6.5, 0.304, 5.0, 0.34, 11.3], "550 to 600": [5.6, 0.274, 3.6, 0.33, 8.4], "600 to 650": [5.2, 0.261, 2.9, 0.28, 10.2], "650 to 700": [4.8, 0.269, 2.5, 0.27, 6.4], "700 to 750": [4.5, 0.276, 2.1, 0.25, 4.8], "750 to 800": [4.3, 0.258, 1.7, 0.21, 4.5], "800 to 850": [3.3, 0.219, 1.0, 0.16, 3.0], "850 to 900": [2.3, 0.182, 0.5, 0.09, 2.2], "900 to 950": [0.7, 0.078, 0.1, 0.03, 0.5], "950 to 1000": [0.3, 0.029, 0.0, 0.02, 0.3]}}, "dielectric_response": {"method": "Perturbation theory in r²SCAN+rVV10 by our DFT code, on a shifted 2×2×2 mesh, with the ions' part from the harmonic modes at Γ. One soft mode can dominate that part in a cell, so these are medians over every cell.", "known_error": "These weren't themselves checked against measurements. In 356 oxide cells both constants were a median 2% above those of a method in VASP, whose static constant erred by about 25% against measured oxides. That one was 1.6 to 1.8 times too high for five of nine films with much La or Zr, and only 0.4 to 0.6 of the four highest measured constants, those of Nb₂O₅, SrTa₂O₆, LaLuO₃ and a bismuth borate.", "electronic_dielectric_constant": 4.66, "static_dielectric_constant": 17.6, "mean_born_charges_e": {"Al": 2.89, "Hf": 4.68, "N": -2.86, "O": -2.38}}, "run_times": ["r²SCAN+rVV10 relaxation, perturbation theory with a field and Allen–Feldman sums in our DFT code, 6 runs (102 atoms): 569 to 734 s each on 16 vCPUs (AMD EPYC)."]}